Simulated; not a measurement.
{"material": "amorphous Sr₀.₆Si₀.₄O₁.₀₂N₀.₂₅ on GaN", "family": "amorphous insulators on GaN and silicon carbide", "design": {"channel": "GaN", "host": "Sr", "guest": "Si", "share": 0.4, "nitrogen": 0.2}, "what": "one cell of amorphous Sr₀.₆Si₀.₄O₁.₀₂N₀.₂₅", "formula": "Sr29N12O49Si19", "method": "Quenched from the melt with the learned potential PET-MAD, which also gave the vibrations, and relaxed with its cell in r²SCAN (our DFT code). The gap with vibrations is from one snapshot, so its difference from the gap at rest is noisy. A gap is at Γ. It passes over one filled level for every 20 anions, and up to as many empty ones that are spread over fewer than ten atoms. The optical permittivity is from r²SCAN in VASP.", "check_against_measurements": {"summary": "Barriers for holes were compared with 18 photoemission values from three groups, mostly of simple oxides on GaN. A change of insulator within one group's values was 0.63 eV off, against 1.03 eV for predicting no change, but among the metal oxides alone it was hardly better than predicting no change. Barriers for electrons failed the same check (1.6 eV off, no better than no change), and oxynitrides, the interface's own dipole and the other properties are unchecked.", "properties": {"barrier for holes": {"bar": "missed, with an error in a change of 0.63 eV, where 0.5 was allowed and predicting no change gives 1.03", "least_change_taken_as_resolved": "0.65 eV"}}, "failed": {"barrier for electrons": "an error in a change of 1.63 eV, against a bar of 0.50 and 1.60 for predicting no change"}}, "known_limit": "Against 12 measured cases on GaN and SiC, ten of this method's conduction edges were within about 0.8 eV, as often high as low. MgO's was about 3 eV too low, and that of an oxide of Al and Ti 1.5 eV too high. So a change in the barrier for electrons between insulators was no better than predicting none.", "caveats": ["By our own rule, a cell is partly crystallised if its cations' strongest Bragg peak is over half a perfect crystal's. Glassy ones have 0.15 to 0.4 of it, and some lie between.", "The hybrid's gaps of these glasses can miss those of real films by about 2 eV either way. Silica's is 9.9 eV against a measured 8.9 (Afanas'ev and Stesmans, 2000), and MgO's barriers on GaN are 2.3 eV for holes and 0.1 for electrons, against a measured 1.2 and 2.8 (Supardan and colleagues, 2019)."], "quench_ps": 13.8, "partly_crystallised": false, "density_g_cm3": 3.863, "optical_permittivity_zz": 3.061, "gap_ev": {"r2scan": 2.622, "hse06": 3.454, "dielectric_dependent_pbe0": 4.788, "dielectric_dependent_pbe0_with_vibrations": 4.68}, "cations": {"Si": {"anions_around": 4.0, "median_bond_angstrom": 1.656}, "Sr": {"anions_around": 6.414, "median_bond_angstrom": 2.609}}, "largest_force_left_ev_angstrom": 0.052, "structure_from_learned_potential": {"lattice_angstrom": [[12.015, 0.0, 0.0], [0.0, 12.015, 0.0], [0.0, 0.0, 12.015]], "sites_fractional": [["Si", 0.9284, 0.092, 0.5045], ["O", 0.2818, 0.5274, 0.0696], ["O", 0.5462, 0.8543, 0.0043], ["Sr", 0.1657, 0.5371, 0.3728], ["Sr", 0.0844, 0.6926, 0.0369], ["O", 0.1905, 0.3503, 0.4899], ["N", 0.3743, 0.0008, 0.0711], ["Sr", 0.1232, 0.442, 0.6615], ["Sr", 0.2528, 0.9309, 0.8859], ["O", 0.9356, 0.0877, 0.1971], ["Sr", 0.4942, 0.7856, 0.6164], ["O", 0.9674, 0.3683, 0.7812], ["N", 0.8127, 0.02, 0.4528], ["Sr", 0.4207, 0.6448, 0.3098], ["O", 0.9717, 0.5063, 0.3438], ["Si", 0.8181, 0.1002, 0.9532], ["Sr", 0.7616, 0.2768, 0.682], ["Sr", 0.487, 0.642, 0.0554], ["O", 0.9258, 0.2203, 0.456], ["O", 0.4177, 0.2486, 0.8257], ["N", 0.0698, 0.5659, 0.8526], ["O", 0.0632, 0.2583, 0.1409], ["N", 0.7997, 0.7989, 0.3497], ["Sr", 0.5441, 0.0921, 0.9537], ["Si", 0.2798, 0.9151, 0.1616], ["O", 0.5547, 0.2996, 0.9864], ["Si", 0.4962, 0.3207, 0.1124], ["O", 0.6759, 0.4051, 0.5059], ["N", 0.3901, 0.8204, 0.1912], ["O", 0.4602, 0.4736, 0.8719], ["N", 0.2244, 0.9983, 0.2613], ["Sr", 0.0276, 0.7442, 0.7162], ["Sr", 0.473, 0.4652, 0.6501], ["Sr", 0.7448, 0.6509, 0.7736], ["Sr", 0.7792, 0.9635, 0.7159], ["Si", 0.9424, 0.8772, 0.9221], ["Si", 0.2395, 0.6817, 0.5786], ["O", 0.7355, 0.5882, 0.4092], ["O", 0.3196, 0.4659, 0.2825], ["Sr", 0.9188, 0.6451, 0.4892], ["O", 0.9297, 0.8409, 0.0506], ["Si", 0.7946, 0.8712, 0.4714], ["O", 0.6021, 0.3466, 0.7699], ["O", 0.5178, 0.5448, 0.4501], ["Sr", 0.2296, 0.9327, 0.4707], ["Si", 0.9386, 0.208, 0.1381], ["O", 0.4651, 0.9545, 0.8156], ["O", 0.1169, 0.6216, 0.5555], ["O", 0.0461, 0.685, 0.2481], ["Si", 0.4723, 0.9081, 0.1149], ["Si", 0.3497, 0.4413, 0.1522], ["O", 0.5885, 0.7723, 0.8039], ["Si", 0.4941, 0.8352, 0.8735], ["O", 0.2369, 0.375, 0.8182], ["N", 0.6092, 0.7073, 0.2373], ["Si", 0.9568, 0.5829, 0.2273], ["O", 0.0405, 0.0298, 0.4595], ["O", 0.9178, 0.0992, 0.6408], ["O", 0.6583, 0.1116, 0.612], ["O", 0.5939, 0.0836, 0.4022], ["Sr", 0.4535, 0.0986, 0.6195], ["Sr", 0.7241, 0.1085, 0.2405], ["O", 0.9982, 0.5131, 0.1172], ["Sr", 0.0198, 0.9032, 0.2341], ["N", 0.4963, 0.4586, 0.1486], ["Sr", 0.8337, 0.3727, 0.374], ["O", 0.8992, 0.2012, 0.0024], ["Sr", 0.5484, 0.8713, 0.3574], ["Si", 0.5093, 0.3495, 0.8647], ["N", 0.3522, 0.2997, 0.1209], ["Sr", 0.2879, 0.5778, 0.8551], ["Sr", 0.0164, 0.1698, 0.7994], ["O", 0.0663, 0.8556, 0.8757], ["O", 0.4206, 0.937, 0.5128], ["Sr", 0.4144, 0.1035, 0.2895], ["O", 0.2892, 0.1534, 0.4542], ["Si", 0.2771, 0.2463, 0.8038], ["Si", 0.286, 0.2649, 0.5308], ["O", 0.8769, 0.8226, 0.5711], ["Si", 0.675, 0.0364, 0.5008], ["N", 0.8211, 0.6123, 0.2038], ["Si", 0.6444, 0.5379, 0.4969], ["O", 0.7529, 0.1394, 0.8437], ["O", 0.4127, 0.3119, 0.5341], ["O", 0.3848, 0.7585, 0.8947], ["O", 0.8371, 0.5153, 0.888], ["Sr", 0.7991, 0.4515, 0.0683], ["O", 0.2638, 0.2231, 0.663], ["O", 0.7358, 0.0443, 0.0412], ["Sr", 0.1084, 0.1825, 0.3475], ["O", 0.9153, 0.0127, 0.9056], ["O", 0.295, 0.7046, 0.457], ["O", 0.6372, 0.602, 0.6146], ["N", 0.2083, 0.1478, 0.8714], ["Sr", 0.1187, 0.4027, 0.9968], ["O", 0.8546, 0.8144, 0.8399], ["N", 0.6636, 0.8948, 0.5322], ["Si", 0.7333, 0.6789, 0.294], ["O", 0.5725, 0.9694, 0.1843], ["O", 0.5618, 0.2386, 0.1985], ["Si", 0.9484, 0.5047, 0.8097], ["O", 0.3146, 0.5938, 0.6522], ["O", 0.8407, 0.2865, 0.1921], ["O", 0.9133, 0.5633, 0.6858], ["Sr", 0.7352, 0.8369, 0.1072], ["O", 0.2172, 0.7968, 0.646], ["Sr", 0.2237, 0.1451, 0.075], ["Sr", 0.5006, 0.3678, 0.3627], ["O", 0.183, 0.8647, 0.0808]]}, "structure_after_r2scan": {"lattice_angstrom": [[12.309, 0.151, -0.132], [0.151, 11.821, 0.13], [-0.132, 0.13, 11.902]], "sites_fractional": [["Si", 0.93, 0.0842, 0.4999], ["O", 0.2651, 0.5142, 0.0685], ["O", 0.5427, 0.8539, 0.0082], ["Sr", 0.1697, 0.5395, 0.3718], ["Sr", 0.0871, 0.6907, 0.0408], ["O", 0.1882, 0.3553, 0.4888], ["N", 0.3714, 0.9982, 0.0663], ["Sr", 0.1237, 0.447, 0.6605], ["Sr", 0.2524, 0.9283, 0.887], ["O", 0.9298, 0.0853, 0.1967], ["Sr", 0.4921, 0.7941, 0.6227], ["O", 0.9727, 0.3718, 0.7873], ["N", 0.809, 0.0191, 0.4587], ["Sr", 0.4249, 0.6394, 0.2973], ["O", 0.9793, 0.4964, 0.3442], ["Si", 0.8163, 0.1059, 0.9535], ["Sr", 0.7504, 0.2884, 0.6868], ["Sr", 0.5194, 0.6232, 0.0304], ["O", 0.9287, 0.215, 0.4508], ["O", 0.411, 0.2442, 0.8308], ["N", 0.066, 0.5729, 0.8514], ["O", 0.0569, 0.255, 0.1396], ["N", 0.7844, 0.7991, 0.3541], ["Sr", 0.5442, 0.0863, 0.9563], ["Si", 0.2823, 0.917, 0.1639], ["O", 0.5486, 0.2956, 0.9889], ["Si", 0.4945, 0.3188, 0.116], ["O", 0.6778, 0.4006, 0.5121], ["N", 0.395, 0.832, 0.2097], ["O", 0.4557, 0.4737, 0.873], ["N", 0.2215, 0.0055, 0.2554], ["Sr", 0.0319, 0.7513, 0.7136], ["Sr", 0.4687, 0.4706, 0.6466], ["Sr", 0.7554, 0.6721, 0.7504], ["Sr", 0.7887, 0.9763, 0.7151], ["Si", 0.945, 0.8817, 0.9251], ["Si", 0.2404, 0.6836, 0.578], ["O", 0.7363, 0.5838, 0.4123], ["O", 0.3193, 0.4626, 0.2848], ["Sr", 0.9254, 0.6483, 0.4778], ["O", 0.9341, 0.8413, 0.0544], ["Si", 0.7871, 0.8695, 0.4776], ["O", 0.5865, 0.3391, 0.768], ["O", 0.5223, 0.5407, 0.4438], ["Sr", 0.2378, 0.9342, 0.467], ["Si", 0.9342, 0.2091, 0.1392], ["O", 0.4714, 0.9462, 0.8065], ["O", 0.1178, 0.6337, 0.5507], ["O", 0.0413, 0.6839, 0.254], ["Si", 0.4712, 0.9081, 0.119], ["Si", 0.3437, 0.4354, 0.1539], ["O", 0.5869, 0.7503, 0.8226], ["Si", 0.4941, 0.828, 0.8775], ["O", 0.2346, 0.3758, 0.821], ["N", 0.6134, 0.7012, 0.2252], ["Si", 0.9584, 0.579, 0.2295], ["O", 0.0349, 0.0163, 0.4486], ["O", 0.9311, 0.0893, 0.6381], ["O", 0.6595, 0.1205, 0.6125], ["O", 0.5947, 0.0912, 0.4017], ["Sr", 0.4579, 0.1024, 0.6241], ["Sr", 0.7241, 0.1087, 0.2414], ["O", 0.9967, 0.515, 0.1155], ["Sr", 0.0277, 0.9066, 0.2359], ["N", 0.4852, 0.4593, 0.1468], ["Sr", 0.8337, 0.3753, 0.3754], ["O", 0.8897, 0.21, 0.0032], ["Sr", 0.5581, 0.8665, 0.3574], ["Si", 0.4997, 0.3451, 0.8655], ["N", 0.3573, 0.2904, 0.1309], ["Sr", 0.2831, 0.5773, 0.8608], ["Sr", 0.0178, 0.1689, 0.7978], ["O", 0.0657, 0.862, 0.8778], ["O", 0.4251, 0.944, 0.5072], ["Sr", 0.4131, 0.1012, 0.2922], ["O", 0.2847, 0.1545, 0.4549], ["Si", 0.2737, 0.2448, 0.8048], ["Si", 0.2841, 0.2673, 0.5299], ["O", 0.8684, 0.8137, 0.5778], ["Si", 0.6741, 0.042, 0.5034], ["N", 0.8245, 0.61, 0.2095], ["Si", 0.6445, 0.5355, 0.4977], ["O", 0.7513, 0.1444, 0.8407], ["O", 0.4084, 0.3117, 0.5337], ["O", 0.3859, 0.7555, 0.8977], ["O", 0.8363, 0.5257, 0.8755], ["Sr", 0.812, 0.4557, 0.0614], ["O", 0.2641, 0.2261, 0.6634], ["O", 0.7365, 0.0459, 0.0396], ["Sr", 0.1056, 0.1846, 0.3481], ["O", 0.9154, 0.0199, 0.9099], ["O", 0.2997, 0.7035, 0.4583], ["O", 0.6308, 0.6026, 0.6132], ["N", 0.2053, 0.145, 0.8701], ["Sr", 0.1094, 0.4008, 0.9882], ["O", 0.858, 0.8219, 0.8421], ["N", 0.6621, 0.8988, 0.5406], ["Si", 0.7322, 0.6748, 0.2937], ["O", 0.5715, 0.9734, 0.1811], ["O", 0.5677, 0.2404, 0.2035], ["Si", 0.9492, 0.5111, 0.8045], ["O", 0.3044, 0.5855, 0.6555], ["O", 0.8413, 0.2909, 0.1945], ["O", 0.9196, 0.5652, 0.6748], ["Sr", 0.7388, 0.8369, 0.1036], ["O", 0.2243, 0.8, 0.6473], ["Sr", 0.2236, 0.1483, 0.0763], ["Sr", 0.5067, 0.3578, 0.3674], ["O", 0.1924, 0.8545, 0.0855]]}, "run_times": ["r²SCAN and HSE06 on the channel's crystal in our DFT code (4 atoms): 11 s on 16 vCPUs (Intel Xeon).", "melt, quench and vibrations of the glass with PET-MAD, 6 runs (109 atoms): 2,587 to 2,991 s each on 4 vCPUs (AMD EPYC).", "r²SCAN relaxation of the glass in our DFT code, 6 runs (109 atoms): 108 to 742 s each on 16 vCPUs (AMD EPYC, Intel Xeon).", "levels of the glass in our DFT code, once with HSE06 and twice with dielectric-dependent PBE0, 6 runs (109 atoms): 178 to 311 s each on 16 vCPUs (AMD EPYC).", "melt and quench of the insulator on the channel with PET-MAD, 10 runs (290 atoms): 871 to 2,170 s each on 16 vCPUs (AMD EPYC, Intel Xeon).", "r²SCAN relaxation of the stack in our DFT code, 10 runs (380 atoms): 400 to 1,351 s each on 16 vCPUs (AMD EPYC, Intel Xeon)."]}